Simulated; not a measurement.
{"formula": "CaIr2O6", "space_group": "Pnma", "property": "Mössbauer parameters", "of": {"nucleus": "193Ir"}, "method": {"name": "r²SCAN", "program": "our DFT code", "known_error": "These runs use our DFT code's usual PAW data, as the ground state did."}, "notes": ["The hyperfine field rests on the calculated magnetic order, leaves out its orbital and dipolar parts, which can be as large, and isn't given as a value. It has hardly been tested at this nucleus, and may be several times off.", "Spin–orbit coupling is left out, which can move the gradients at and beside Ir. In our tests it moved some heavy elements' by next to nothing, and Bi's in Bi₂Se₃ by over half.", "The gradients are those of the magnetic state, whose order, uneven filling of the orbitals or slight distortion can give a site a gradient or an asymmetry that the structure's symmetry forbids.", "The gradient at Ir depends on how its open d shell is filled, which spin–orbit coupling, left out here, can change. In our tests on four salts of Fe with nearly degenerate d orbitals, the splittings were mostly 1.6 to 3 times too large.", "The remaining notes are on the crystal's structure and ground state.", "Without a U, r²SCAN can turn an insulating oxide or halide with moments into a metal.", "The magnetic orders were compared without spin–orbit coupling, which is strong on Ir, and can change which is lowest.", "r²SCAN can give a metal moments that are too large, or that the real one lacks, and can choose the wrong order."], "caution": "The crystal's structure or ground state is in some doubt; see the notes after the results.", "values": {"sites": {"Ir": {"isomer_shift_mm_per_s": -0.22, "quadrupole_splitting_mm_per_s": -2.06, "Vzz_1e21_V_per_m2": -13.1, "asymmetry": 0.38, "Vzz_axis": "at 49° to its shortest bond (to O)", "contact_hyperfine_field_T": null}}}, "structure": {"cell": {"a": 10.926, "b": 7.276, "c": 5.285}, "sites": [["Ca", "4c", 0.0454, 0.25, 0.0398], ["Ir", "8d", 0.1386, 0.5013, 0.5593], ["O", "4c", 0.1461, 0.25, 0.4345], ["O", "4c", 0.3738, 0.25, 0.1861], ["O", "8d", 0.0237, 0.5428, 0.2731], ["O", "8d", 0.2143, 0.0653, 0.8777]], "relaxed_in": "r²SCAN", "starting_structure": "a guess, made by putting other elements into another crystal's structure, and relaxing or resizing it with learned potentials"}, "ground_state": {"method": "r²SCAN", "program": "our DFT code", "energy_above_hull_meV_per_atom": 4, "magnetic_order": "antiferromagnetic"}, "notes_on_the_results": {"notes": ["The parameters are for atoms at rest. Velocities are for the γ ray of 73 keV. The splitting has the sign of eQVzz, for the ground level's tabulated quadrupole moment Q of +751 mb (Stone, IAEA, INDC(NDS)-0833, 2021).", "At Ir the calculation gives a contact hyperfine field of size 44.2 T.", "By Löwdin's projections in our DFT code, Ir's d orbitals hold 6.79 electrons, and dxy + dx²−y² − (dxz + dyz)/2 − dz² is −0.20, with z along the axis of Vzz. These counts move charge from anions to cations, so they compare only between sites with like neighbours, and to about 0.03 electron. A positive imbalance makes Vzz more positive, but uneven p orbitals, which aren't counted, often outweigh it.", "The isomer shift is against Ir metal, from the density at the nucleus by a straight line that is fitted to the measured shifts of 7 sites. So few sites make the known error itself unsure, and five of them are complex ions, which we calculated in salts of our own choice.", "The remaining notes are on the crystal's structure and ground state.", "An estimate puts this formula's other structure higher. It rests on a stored DFT result in VASP's r²SCAN, shifted by a fit to the scale of our DFT code's r²SCAN. Only the shift depends on a structure that a learned potential relaxed.", "By the formula's charges, its Ir has four 5d electrons, and in an octahedron spin–orbit coupling usually leaves such an ion with no moment (J = 0). So the real crystal may well have no moments on Ir, and no order of them. In our tests K₂OsBr₆ and Ba₂YIrO₆ kept their moments even with the coupling, though both are really non-magnetic (Warzanowski et al., doi:10.1103/PhysRevB.108.125120, 2023; and Hammerath et al., arXiv:1707.06027, 2017)."]}, "run_times": {"this_property": ["Our DFT code, r²SCAN single point with electric field gradients (36 atoms, 240 k-points, spin-polarised): 2.5 min on 16 vCPUs (Intel Xeon).", "Our DFT code, r²SCAN single point with electric field gradients on a coarser k-mesh as a check (36 atoms, 120 k-points, spin-polarised): 86 s on 16 vCPUs (Intel Xeon).", "Our DFT code, r²SCAN single point (36 atoms, 240 k-points, spin-polarised): 4.3 min on 16 vCPUs (AMD EPYC).", "Together these used 2.2 vCPU-hours."]}}